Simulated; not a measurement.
{"formula": "Ba2SrYO4", "space_group": "P2/m", "property": "electric field gradients and quadrupole couplings", "method": {"name": "r²SCAN", "program": "dft", "known_error": "In our tests on 74 crystals, 83 quadrupole couplings of various elements lay typically 10% from the measured ones, and within 25% four times in five, though small ones can be far off."}, "notes": ["The gradients are for atoms at rest. Vzz is the tensor's principal value of largest size. A coupling is the size of eQVzz/h, for the isotope's tabulated quadrupole moment Q (Stone, IAEA, INDC(NDS)-0833, 2021). A site's number counts its element's sites in the structure's order."], "caution": "Some of these results are doubtful; see the notes after them.", "structure": {"cell": {"a": 6.32, "b": 3.61, "c": 6.581, "beta": 108.51}, "sites": [["Ba", "1a", 0, 0, 0], ["Ba", "1e", 0.5, 0.5, 0], ["Sr", "1f", 0, 0.5, 0.5], ["Y", "1g", 0.5, 0, 0.5], ["O", "2m", 0.2634, 0, 0.708], ["O", "2n", 0.2866, 0.5, 0.2994]], "relaxed_in": "r²SCAN", "starting_structure": "a calculated one from the Alexandria database"}, "values": {"sites": {"Ba1": {"Vzz_1e21_V_per_m2": -12.5, "asymmetry": 0.22, "isotope": "137Ba", "quadrupole_coupling_size_MHz": 71.3, "highest_NQR_line_MHz": 35.9}, "Ba2": {"Vzz_1e21_V_per_m2": -23.2, "asymmetry": 0.33, "isotope": "137Ba", "quadrupole_coupling_size_MHz": 133, "highest_NQR_line_MHz": 67.5}, "Sr": {"Vzz_1e21_V_per_m2": 7.29, "asymmetry": 0.8, "isotope": "87Sr", "quadrupole_coupling_size_MHz": 53.8, "highest_NQR_line_MHz": 8.48}, "Y": {"Vzz_1e21_V_per_m2": 6.68, "asymmetry": 0.34}, "O1": {"Vzz_1e21_V_per_m2": 1.36, "asymmetry": 0.75, "Vzz_axis": "towards a neighbouring Y", "isotope": "17O", "quadrupole_coupling_size_MHz": 0.839, "highest_NQR_line_MHz": 0.231}, "O2": {"Vzz_1e21_V_per_m2": -1.58, "asymmetry": 0.79, "Vzz_axis": "towards a neighbouring Sr", "isotope": "17O", "quadrupole_coupling_size_MHz": 0.98, "highest_NQR_line_MHz": 0.268}}}, "ground_state": {"method": "r²SCAN", "program": "dft", "energy_above_hull_meV_per_atom": 78, "magnetic_order": "none"}, "notes_on_the_results": {"notes": ["By Löwdin's projections, O1's p orbital along the axis of Vzz holds 1.64 electrons, and the two across it 1.67 each on average; O2's p orbital along the axis of Vzz holds 1.68 electrons, and the two across it 1.65 each on average. These counts move charge from anions to cations, so they compare only between sites with like neighbours, and to about 0.03 electron. In our tests an imbalance of under 0.2 electron followed the gradient poorly.", "At Ba1, Ba2, Sr and Y, a coarser mesh of k-points may change the gradient by up to a quarter, or by 0.04 × 10²¹ V/m² where it is small."]}, "run_times": {"this_property": ["r²SCAN single point with electric field gradients, 2 runs (8 atoms): 23 s (1,300 k-points) and 43 s (2,808 k-points) on 16 vCPUs (Intel Xeon).", "r²SCAN single point (8 atoms, 616 k-points): 14 s on 16 vCPUs (Intel Xeon).", "Together these used 21 vCPU-minutes."]}}